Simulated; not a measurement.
{"formula": "Mo5Si3", "space_group": "P6_3/mcm", "property": "optical response and colour of a metal", "method": {"name": "r²SCAN", "program": "dft", "known_error": "In our tests on 21 metals, its reflectance near 633 nm missed the measured one by 4 percentage points in the median, but by 19 to 28 in copper, TiN and AuAl₂, and in an earlier test by 38 in VN."}, "notes": ["The spectrum is that of independent particles, without local fields or spin–orbit coupling. The free electrons' damping isn't calculated, but taken as 0.1 eV. The transitions between bands are smeared by 0.1 eV, and their lifetimes, which would smooth peaks and dips, are left out.", "A reflectance is a flat surface's at normal incidence, and the colour is that of its mirror reflection in daylight. They and ε are means over polarisations. The film is free-standing and has that mean ε, and the sunlight is AM1.5G. The sphere is far smaller than the wavelength, and a value for a range is a mean over photon energy. The dip is the lowest clear local minimum from 390 to 750 nm, and its place is only rough.", "The lowest plasmon is taken as the first energy at which ε₁ rises through zero with an ε₂ under 2, or under 5 if that zero is sharp. The strongest peak of energy loss can lie far higher. Over 8 eV ε₁ often grazes zero, so the plasmon can be many eV wide, and another zero could have counted. Its energy hasn't been tested against measurement.", "The remaining notes are on the crystal's structure and ground state.", "A real form can lie above another if it is made at high pressure or temperature. DFT can also misrank two forms, as r²SCAN puts rutile above anatase, and hcp Co above bcc."], "structure": {"cell": {"a": 7.268, "c": 5.035}, "sites": [["Mo", "4d", "1/3", "2/3", 0], ["Mo", "6g", 0.2405, 0, 0.25], ["Si", "6g", 0.6058, 0, 0.25]], "relaxed_in": "r²SCAN", "starting_structure": "a calculated one from the Alexandria database"}, "values": {"unscreened_plasma_energy_of_free_electrons_eV": 3.31, "least_unscreened_plasma_energy_over_polarisations_eV": 2.85, "polarisation_of_plasmon_and_onset": "along c", "lowest_plasmon_eV": 22.1, "interband_onset_eV": null, "reflectance_percent": {"450 nm": 52, "550 nm": 53, "633 nm": 52, "650 nm": 53}, "permittivity_at_633_nm": {"ε1": 4.2, "ε2": 21}, "dip_in_reflectance": {"wavelength_nm": 490, "reflectance_percent": 49}, "interband_ε2": {"0.5 eV": 119, "0.75 eV": 68, "1 eV": 42, "1.25 eV": 30, "1.5 eV": 21, "2 eV": 21, "3 eV": 23, "5 eV": 12}, "colour_CIELAB": {"L*": 77, "a*": 1, "b*": 1, "C*": 1}, "sunlight_absorbed_by_an_opaque_piece_percent": 40, "daylight_through_a_10_nm_film_percent": 21, "width_of_hyperbolic_range_eV": 0.0, "absorption_of_a_small_sphere_in_water_um2_per_um3": {"400 to 700 nm": 11, "700 to 1350 nm": 5.1}, "mean_interband_ε2_from_800_to_2500_nm": 50}, "ground_state": {"method": "r²SCAN", "program": "dft", "energy_above_hull_meV_per_atom": 101, "magnetic_order": "none"}, "notes_on_the_results": {"notes": ["The DFT code found the electrons' ground state again for the spectrum, with its own PAW datasets, at the structure that an earlier build had relaxed. The spectrum's ε₁ includes, at each photon energy, the part from the empty bands above those that are summed, and from the atoms' cores where their datasets allow that.", "The free electrons' plasma energy is 3.31 eV (2.8 across c and 4.1 along c). The plasmon is given for light polarised along c, where the crystal conducts best. That polarisation's ε₁ first rises through zero at 1.59 eV, but with an ε₂ of 22 that is too damped to count as a plasmon. The lowest zero that is sharp, or has little loss, is the plasmon at 22.10 eV.", "Up to 8 eV, the mean ε₂ of the transitions between bands has a local peak of 24 at 3.2 eV. For light polarised along c, the ε₂ of the transitions between bands is already over 1 at 0.3 eV, the lowest energy that is looked at, so no onset is given. A clear window, in which it stays under 1 just above the plasmon, is looked for only where the plasmon lies under 5 eV.", "The absorption of a small sphere of it in water has no strong, clear peak between 0.5 and 5 eV, but rises to 43 μm² per μm³ by 5 eV. The sphere's plasmon needs ε₁ near −3.5 and a small ε₂.", "From 6.79 eV to 7.77 eV, ε₁ is negative for one polarisation and positive for another, and that is the widest of several such stretches. But to count as hyperbolic it has to be larger in size than ε₂ in both, and no such range is 0.05 eV wide. Within that stretch it comes nearest at 7.32 eV, where ε is 0.93 + 7.9i across c and −1.1 + 8.6i along c.", "The remaining notes are on the crystal's structure and ground state.", "The crystal lies 101 meV per atom above another structure of this formula, a measured one (COD 1537674) in space group I4/mcm."]}, "run_times": {"this_property": ["r²SCAN single point with independent-particle optics (16 atoms, 324 k-points, 124 empty bands, k·p interpolation between the k-points): 1.7 min on 16 vCPUs (Intel Xeon)."]}}